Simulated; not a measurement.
{"formula": "Sr2PdAg3Sn4", "space_group": "P-4m2", "property": "orbital make-up of the electronic states", "method": {"name": "r²SCAN, with Löwdin's projections of the states", "program": "our DFT code", "known_error": "In our tests on 61 crystals, our DFT code and VASP agreed within 0.05 eV on a centre and 1 point on a share nine times in ten, but another choice of orbitals often changes a share by 10 to 60% of itself, and typically moves a centre by 0.1 eV, or by 0.3 for an early metal's d and 0.7 for a metal's p."}, "notes": ["Our DFT code projects the states on free atoms' orbitals, made orthogonal by Löwdin's method, and our own script averages over energy, so counts and shares are approximate.", "A shell's centre is the mean energy of the middle 80% of its filled states, over all its element's atoms, and its marks are the means around their 10% and 90% points. Its count includes its share of the bonds, so a formally empty shell has one too.", "Energies are from the Fermi level, and states are counted down to −12 eV, or −17 for Sn 5s and Sn 5p. A shell may have gaps between its marks, so its centre is a mean and needn't be a level. Weight in a distant band can pull a mark far out, and the centre too.", "Densities of states are of both spins, and are converged to about 5%, except beside narrow peaks and in dips. Those at the Fermi level are averaged over about 0.1 eV, so beside a steep edge they take in its tail.", "The rest of the states lies in shells that aren't named, such as most elements' outer s, or in no orbital, as between the atoms. Most metals' empty p shells aren't projected on, so their neighbours' counts and shares take in part of that weight.", "The empty d shell of Sr is projected on for the shares, and not for the counts.", "The d shell of Sr is wide enough to take in part of the neighbours' states, so its weight at the Fermi level can be too high.", "These states are calculated without spin–orbit coupling, which would split Sn 5p."], "values": {"filled_shells": {"Pd 4d": {"electrons_per_atom": 9.4, "centre_eV": -3.01, "lower_mark_eV": -4.0, "upper_mark_eV": -1.7}, "Ag 4d": {"electrons_per_atom": 9.8, "centre_eV": -5.31, "lower_mark_eV": -5.9, "upper_mark_eV": -4.3}, "Sn 5s": {"electrons_per_atom": 1.6, "centre_eV": -7.37, "lower_mark_eV": -9.2, "upper_mark_eV": -2.3}, "Sn 5p": {"electrons_per_atom": 3.2, "centre_eV": -2.56, "lower_mark_eV": -5.9, "upper_mark_eV": -0.4}}, "states_at_the_fermi_level_per_eV_per_atom": 0.45, "mean_states_per_eV_per_atom_in_ranges_from_the_fermi_level": {"−1.5 to 0 eV": 0.47, "−0.3 to 0 eV": 0.46, "0 to 0.3 eV": 0.42, "0 to 1.5 eV": 0.34}, "shares_at_the_fermi_level_percent": {"Sn 5p": 51, "Sr 4d": 20, "Pd 4d": 8, "Sn 5s": 6, "Ag 4d": 5, "the rest": 10}, "states_at_the_fermi_level_per_eV_per_atom_of_its_element": {"Sr 4d": 0.46, "Pd 4d": 0.35, "Ag 4d": 0.074, "Sn 5s": 0.07, "Sn 5p": 0.58}}, "structure": {"cell": {"a": 4.693, "c": 11.363}, "sites": [["Sr", "2g", 0, 0.5, 0.239], ["Pd", "1a", 0, 0, 0], ["Ag", "1b", 0.5, 0.5, 0], ["Ag", "2g", 0, 0.5, 0.6414], ["Sn", "1c", 0.5, 0.5, 0.5], ["Sn", "1d", 0, 0, 0.5], ["Sn", "2g", 0, 0.5, 0.8802]], "relaxed_in": "r²SCAN", "starting_structure": "a calculated one from the Alexandria database"}, "ground_state": {"method": "r²SCAN", "program": "our DFT code", "energy_above_hull_meV_per_atom": 38, "magnetic_order": "none"}, "notes_on_the_results": {"notes": ["Within 1.5 eV of the Fermi level the density of states, per eV and atom and averaged over about 0.1 eV, is highest (0.58) at the lower end of that range. Within 1.5 eV of the Fermi level it is lowest (0.23) at +1.20 eV."]}, "run_times": {"this_property": ["Our DFT code, r²SCAN single point with density of states, 2 runs (10 atoms, 192 k-points, 1,176-point k-mesh for the density of states): 40 to 41 s each on 16 vCPUs (AMD EPYC).", "Of these, the runs added for the analysis of the shells (methods run: r²SCAN) used 11 vCPU-minutes.", "Of these, the runs added for the analysis of the Fermi level (methods run: r²SCAN) used 11 vCPU-minutes.", "A calculation may also rest on runs that weren't added for it."]}}